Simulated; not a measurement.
{"film": "W", "face": "W(110)", "precursor": "W((CH3)3CN)2(N(CH3)2)2", "co_reactants": ["H2O2"], "about": "A calculated cycle of thermal atomic layer deposition (ALD), in growth on one face of the film itself, so it says nothing of nucleation on another material. Its values are calculated, and use a measurement only where they say so. The precursor and the process may never have been tried, and volatility wasn't calculated. * marks an adsorbed species, (g) a gas and (s) a solid. Formulas show which atoms are joined, and no multiple bonds.", "caveat": "In rev-vdW-DF2's tests of this slab with Cl, CO and an adatom, a finer k-mesh than the energies' moved an energy of adsorption by up to 0.04 eV (2.1%), a wider cell (where the site was the same) by 0.010 eV (0.5%), and more held layers by 0.02 eV (0.8%), where the percentages are of those energies' mean size.", "series": ["Thermal ALD on W(110) with H2O2, in which the metal's precursor changes", "Thermal ALD on W(110) from W((CH3)3CN)2(N(CH3)2)2, in which the co-reactant changes", "Thermal ALD from W((CH3)3CN)2(N(CH3)2)2 and H2O2, in which the film or its face changes"], "conditions": "W((CH3)3CN)2(N(CH3)2)2 at 10 Pa for 2 s, then H2O2 at 100 Pa for 10 s, each followed by 5 s in vacuum.", "method": {"slab": "The slab was cut from the crystal at rev-vdW-DF2's lattice (a = 3.172 Å), and is 6.7 Å thick, with its lowest 50% of atoms held.", "dft": "Plane-wave PAW DFT in our DFT code. Each adsorbed fragment and each step was calculated alone on a slab about 11 to 14 Å wide. Learned potentials proposed poses and paths, and rev-vdW-DF2 gave the structures and the adsorbates' harmonic vibrations. r²SCAN+rVV10, optB88-vdW and RPBE are single points on those. optB88-vdW is close kin to rev-vdW-DF2, so their agreement shows little. RPBE has no dispersion, and can leave a molecule unbound on those structures, which acts as a false barrier to its landing, so its kinetics means little for bulky precursors.", "network": "The steps were listed by rule: the loss of each ligand, the scissions of small fragments, chosen transfers of H and of ligands, and the ways to volatile products. A step outside that list may be faster. A metal complex or silane that any of our cycles doses is taken only in the pose in which it lands, even where a step makes it on the face. Some have a form that is lower by 0.2 to about 2 eV, so such a step can be far too slow. A larger ligand breaks down only by the one or two routes that a rough search with the learned potential PET-MAD found easiest, and takes H in one order. That choice matters: for one Ru precursor, adding other cycles' carbon fragments cut the growth 7 to 600 times, and the precursor's own deposition thousands of times.", "rates": "Harmonic transition-state theory, on the adsorbates' own modes less a saddle's lowest, with those under 50 cm⁻¹ raised to that, and ideal gases with their full entropy. There's no tunnelling, and equivalent paths count once. Diffusion and a molecule's landing in its adsorbed state are assumed to have no barrier. An atom joins or leaves a solid, with no barrier, as a bare adatom. On a flat face a lone one usually lies well above the solid, so the last ligand may leave more easily at a real step or island. A metal atom can also do so with one of the face's O, as at a kink, and in a further run with one halogen. Either can give etching, which may or may not be real. Where DFT's layers of a compound film's own elements, or of Al or Zn, gather into islands, atoms also pass straight between those and the solids, which can speed etching as well as growth, though a step's values are a lone adatom's. Other atoms first have to leave theirs.", "simulation": "Our own mean-field rate equations, with 15 sites a nm² and nothing fitted to measurements, ran from the clean face for up to 100 cycles. Residues can go on building up for thousands, so even a growth that isn't marked as still changing may later fall, or stop. By-products never return, one with a metal, Si or B but no C or H leaves no faster than its vapour pressure in that functional allows (where it isn't also a reactant, and the calculated solids and 100 Pa of O2 can make it up; RPBE's is often many powers of ten above the others', and can give false etching), and the face keeps its structure. In a cycle, residues stay on top and block the face, and a solid that their chemical potentials favour is only noted. The precursor was also run by itself, on the steps that all its cycles on this face share, and once more with its metal's carbides, nitrides, oxides and phosphides free to grow and one atomic layer of the film within reach. Any carbon of its own can also become graphite, with no barrier, in a third such run, and in no other. In those three its own O, and its N except on a nitride, are crowded as its other fragments are. No other solid has a surface of its own, so the model can miss the growth of an oxide that ends a real window. The cycles ended sooner only where they repeated exactly, or were very slow to integrate. Any others are marked as still changing if their deposit varied by over 5% plus 0.005 atoms a nm² in the last 30, unless they swing. A swing's mean can depend on the time steps. Bare foreign adatoms that are under 1e-20 a site name no solid, unless the face also holds islands of them, or bare carbon chains.", "crowding": "A fragment's binding weakens as in DFT's layers of it, or of one with the same two or more atoms other than H, and steeply beyond the densest, which a small cell can make too sharp for a large ligand. Any other, and NH3, is raised by the layer's spreading pressure times its van der Waals footprint, and if it's volatile by at most its binding. Any attraction in DFT's layers is left out, unless single atoms gather into islands. A gas with a calculated vapour pressure counts as volatile above 1e-4 Pa, a sharp switch that can itself start or stop the growth. Only this cycle's own layers lend their curves, so another cycle on this face may crowd the same fragment differently. A molecule that may lie on top of the layer takes almost no room, so one that evaporates slowly can pile up past a layer. A metal complex's saddle is raised as its reactants are, and any other by the mean of its two sides. There are no hydrogen bonds between unlike species, so NH3 and H2O are hindered too much. In 5678 of our rev-vdW-DF2 calculations of a fragment or a saddle in a layer of another, made after this rule was chosen, the mean rise was 0.52 eV, and 0.80 eV by this rule, whose mean error was 0.50 eV (77% of the rises' mean size). 40% of those layers were of O, CO, Cl or F, and 75% on pure metals. A full layer can jam, since a step's products need their whole size in it, which can give a false lack of growth. Growth can be very sensitive to those sizes: making one residue 7% smaller cut one cycle's a hundredfold, and giving fragments that differ only in H their own sizes, in place of one, moved some onsets by over 200 K, in several functionals alike. The model also assumes that H crowds only H, that bare metal atoms crowd only each other, that a co-reactant's own O, N, halogen, Si, B, Al or Zn species crowd only each other (but for O beside a halide or oxide precursor), and that all the rest crowd each other. In DFT's layers those groups do crowd each other. The assumption stands in for a real layer's defects and for reactions on top of it, so the groups' amounts can add up to more than a real face holds. One further run has a single group. Where a layer was calculated in two cells, and its lone fragment binds more strongly in the wider one than in the narrower, that gain is left out, as is any smaller repulsion."}, "checks_against_measurements": ["This model missed our pass mark against published processes (70% of each outcome right, and temperatures within 50 K, better than guessing their median and 75% in order). So did an earlier version, whose cases guided its changes. It ran at its own doses, on flat faces, and is fitted to no case, but wasn't built blind to any. Growth counted, self-limited or not, at any temperature that the paper tried, unless one foreign solid stayed favoured. The figures are rev-vdW-DF2's. Its new cases are too few for a pass. Of 6 processes that grew the metal, it grew it in 3, but all of those are just old cases with one more dose. In 6 that grew an oxide or a nitride, it grew no metal, but nothing else either. For 7 precursors, its temperatures of decomposition were a mean 219 K from the published ones (42% of the absolute temperature; +162 K with its sign), or 120 K (23%; +40 K) if their carbon can become graphite, against 85 K for guessing their median. Many of the published ones are only upper bounds, and one is disputed. On the old cases, which are no test of the changes, it grew the metal in 19 of the 24 that did (RPBE in 4, and rev-vdW-DF2 in 2 if every adsorbate crowds every other), and wrongly in 3 of the 11 that didn't. It was off by 78 K (16%; +58 K) in 18 lowest reported temperatures of growth, against 47 K for guessing, and by 267 K (50%; +255 K) in 8 of decomposition, or 126 K (24%; +37 K) with graphite, against 86 K. Temperatures outside 50 to 650 °C count as those ends, and without graphite 9 of the 15 precursors didn't decompose below 650 °C. Most of the processes that grew the metal burn the ligands of Ru, Rh or Ir, and none confirms the model's growth from a chloride, or of a silicide or an aluminide.", "The model also missed our pass mark on published processes for Co, Cu, Ni, Pt, W and four nitrides, with no silicide or aluminide among them. They were listed beforehand, but the model was then changed after runs on closely related cycles, and a few weren't calculated. In rev-vdW-DF2 it grew the metal in 13 of 15 that did (7 if every adsorbate crowds every other, and 4 in RPBE), though two of those were only a Cu precursor's own decomposition. The count stayed at 13 until more of nitrogen's steps were added, which made it 14, but that came after these results had been seen, so the gain is no test. It grew the metal in just 2 of 12 more that had been set aside as poorer tests. It grew a conducting nitride in 2 of 10 that did, and only from 450 °C. Of 28 that gave an oxide, another nitride or nothing, it wrongly grew the conductor in 11 (4 with that crowding), and nothing in 14. With O₂ or O₃ as the only co-reactant, all 12 processes of Co, Cu, Ni and W really gave oxides, but it gave the metal in 7. It was off by a mean 122 K (23% of the absolute temperature; +89 K with its sign) in 11 lowest reported temperatures of growth, most of all on the nitrides, against 79 K for guessing their median. In 11 temperatures of decomposition, many only bounds and none on Cu or Ni, it was off by 264 K (51%; +264 K), or 135 K (26%; +84 K) with graphite, against 66 K. Those figures count as 650 °C the 2 that didn't grow below that, and the 7 that didn't decompose (1 with graphite).", "Against the tabulated enthalpies of 26 whole reactions of 12 precursors (halides, carbonyls and RuO₄), for each molecule of precursor, the mean absolute error was 1.57 eV (47% of the mean size) in rev-vdW-DF2, 1.59 (47%) in r²SCAN+rVV10, 1.94 (57%) in optB88-vdW and 1.76 (52%) in RPBE. Every one was too far uphill in every method, so the methods' spread doesn't show this error. VASP repeated three of them in all but RPBE, and was a further 0.05 to 0.36 eV uphill (2% to 13% of the error). In rev-vdW-DF2, 93 differences between them of over 0.3 eV (5.1 on average) were 15% off, and 95% had the right sign. So rev-vdW-DF2 missed our pass mark (0.5 eV and 15%). For 3 that burn two precursors' ligands, the mean absolute error was 5.53 eV (8.9% of the mean size) in rev-vdW-DF2, 4.46 (7.1%) in r²SCAN+rVV10, 5.67 (9.1%) in optB88-vdW and 4.88 (7.8%) in RPBE. So rev-vdW-DF2 missed our pass mark (the same).", "Against 15 barriers of small molecules on Ru, Rh, Ir and NiAl, derived from measurements (three are those of functionals that match molecular beams, one of them RPBE), the mean absolute error was 0.41 eV (46% of the mean size) in rev-vdW-DF2, 0.50 (55%) in r²SCAN+rVV10, 0.35 (39%) in optB88-vdW and 0.16 (18%) in RPBE. On average rev-vdW-DF2 put the 7 from the gas 0.56 eV (77%) too low, the 5 splittings on the surface 0.29 eV (31%) too low and the 3 recombinations 0.28 eV (22%) too high. In rev-vdW-DF2, 29 differences between them of over 0.2 eV (0.87 on average) were 58% off, and 86% had the right sign. So rev-vdW-DF2 missed our pass mark (0.2 eV and 25%, with differences under 50% off and 85% right in sign). RPBE met it. Trends between faces are barely tested. No measured case had a halogen, a precursor or a large ligand, or was on Mo or a silicide.", "Against 9 binding energies of H, O and small molecules on Ru, Rh and Ir, derived from measurements, the mean absolute error was 0.33 eV (29% of the mean size) in rev-vdW-DF2, 0.49 (43%) in r²SCAN+rVV10, 0.33 (29%) in optB88-vdW and 0.29 (25%) in RPBE. In rev-vdW-DF2, all of them were too strong. RPBE's error is mostly that of NH₃ and two alkanes, which it binds too weakly or not at all. In rev-vdW-DF2, 7 differences between them of over 0.2 eV (0.61 on average) were 25% off, and 100% had the right sign. So rev-vdW-DF2 missed our pass mark (0.2 eV and 25%, with differences under 50% off and 85% right in sign). Trends between faces are barely tested. No measured case had a halogen, a precursor or a large ligand, or was on Mo or a compound."], "this_network": {"fragments": 102, "steps": {"with a saddle": 187, "with no saddle on their lowest proposed path": 3, "with an estimated top": 5, "dropped, since a fragment of theirs falls apart by itself": 1}, "layers": 18}, "how_steps_are_given": "Each functional's list is the reaction energy and the barrier (electronic, in eV), and log10 of the rate constant per second at 200, 300 and 400 °C. All are for the bare face, and count from reactants that lie apart, so crowding changes them. A rate is the constant times each reactant's coverage, and a landing's is for one site at its dose's pressure. The bonds and the prefactor are rev-vdW-DF2's, and the prefactor goes with the electronic barrier at 300 °C. The lists of fastest steps rank only scissions, chosen transfers and desorption, and not additions or most other reverse steps, which may be faster.", "cycle": {"simulation": "rev-vdW-DF2's at 475 °C", "outcome": "self-limited growth", "its last cycle's balance for each W atom, to two figures, without traces but with side reactions, which an endless supply of gas can make huge": "W((CH3)3CN)2(N(CH3)2)2(g) + 1200 H2O2(g) → W(s) + 8.4 CO2(g) + 3.5 CO(g) + 1200 H2(g) + 2 N2(g) + 1200 O2(g) + 4.3 H2O(g)", "route": "One closed route along that cycle's net flows, for one unit of W. Others run beside it, so its net reaction needn't be the balance.", "net": {"reaction": "W((CH3)3CN)2(N(CH3)2)2(g) + 6 H2O2(g) → W(s) + 12 CO(g) + 21 H2(g) + 2 N2(g)", "electronic energy, and free energy at 200, 300 and 400 °C with each gas at 1 bar, in eV": {"rev-vdW-DF2": [5.64, -17.17, -20.89, -24.63], "r²SCAN+rVV10": [7.44, -15.37, -19.09, -22.84], "optB88-vdW": [4.62, -18.19, -21.91, -25.66], "RPBE": [2.28, -20.53, -24.25, -27.99]}, "agreement": "The functionals agree on the sign at 300 °C, where they differ by up to 5.16 eV, or 24% of its mean size.", "by_other_methods": {"about": "Enthalpy at 298 K, partly from measurement. The gases and the solid's free atoms are in each method, in Gaussians, with rev-vdW-DF2's vibrations. The atoms condense by their elements' measured enthalpies of sublimation (CRC Handbook, 2000), and a compound forms from its elements in rev-vdW-DF2. It has no spin–orbit coupling, whose lowering of a heavy atom would put deposition further downhill. No rate or simulation uses it. Against the tabulated enthalpies of 12 reductions of gaseous halides and oxides by H₂, the mean absolute error was 0.46 eV (20% of the mean size) in ωB97M-V, 0.55 (23%) in ωB97M(2) and 0.35 (15%) in CCSD(T). So ωB97M-V missed our pass mark (0.5 eV and 15%). On the 26 reactions by which the slabs' methods were checked, the mean absolute error was 0.72 eV (21% of the mean size) in ωB97M-V, 0.85 (25%) in ωB97M(2) and 0.32 (9.4%) in CCSD(T). On the 3 that burn ligands, the mean absolute error was 1.68 eV (2.7% of the mean size) in ωB97M-V, 1.68 (2.7%) in ωB97M(2) and 0.32 (2.1%) in CCSD(T) (on the 1 that gave a value). No scored case had Rh or Ir.", "enthalpy_at_25_°C_eV": {"ωB97M-V": -2.78, "ωB97M(2)": -2.63}}}, "doses": [{"dose": "W((CH3)3CN)2(N(CH3)2)2", "sum": "W((CH3)3CN)2(N(CH3)2)2(g) + 12 O* → W(s) + 12 CO(g) + 15 H2(g) + 2 N2(g)", "steps": [{"step": "W((CH3)3CN)2(N(CH3)2)2(g) → W((CH3)3CN)2(N(CH3)2)2*", "rev-vdW-DF2": [-4.58, 0.0, 3.6, 3.6, 3.5], "r²SCAN+rVV10": [-5.2, 0.0, 3.6, 3.6, 3.5], "optB88-vdW": [-4.61, 0.0, 3.6, 3.6, 3.5], "RPBE": [-0.61, 0.0, -0.2, -1.4, -2.1]}, {"step": "W((CH3)3CN)2(N(CH3)2)2* → W((CH3)3CN)2(N(CH3)2)* + N(CH3)2*", "rev-vdW-DF2": [-0.97, 0.19, 12.0, 12.3, 12.5], "r²SCAN+rVV10": [-1.11, 0.18, 12.1, 12.4, 12.6], "optB88-vdW": [-0.86, 0.2, 11.9, 12.2, 12.5], "RPBE": [-1.41, 0.0, 13.0, 13.1, 13.1], "bonds_at_the_saddle": "W–N 3.57 Å", "log10_prefactor": 14.0}, {"step": "W((CH3)3CN)2(N(CH3)2)* → W((CH3)3CN)2* + N(CH3)2*", "rev-vdW-DF2": [-0.44, 0.96, 2.8, 4.5, 5.7], "r²SCAN+rVV10": [-0.4, 1.01, 2.3, 4.1, 5.3], "optB88-vdW": [-0.46, 1.0, 2.4, 4.1, 5.4], "RPBE": [-0.55, 1.39, -1.8, 0.7, 2.5], "bonds_at_the_saddle": "W–N 2.59 Å", "log10_prefactor": 12.9}, {"step": "W((CH3)3CN)2* → W(CH3C(CH2)(CH3)N)((CH3)3CN)* + H*", "rev-vdW-DF2": [-0.76, 0.68, 6.2, 7.1, 7.8], "r²SCAN+rVV10": [-1.08, 0.5, 8.2, 8.8, 9.2], "optB88-vdW": [-0.46, 0.98, 3.1, 4.5, 5.6], "RPBE": [0.06, 1.5, -2.4, 0.0, 1.7], "bonds_at_the_saddle": "C–H 1.41 Å", "log10_prefactor": 13.2}, {"step": "W(CH3C(CH2)(CH3)N)((CH3)3CN)* → W((CH3)3CN)* + CH3C(CH2)(CH3)N*", "rev-vdW-DF2": [-0.15, 0.86, 5.2, 6.9, 8.0], "r²SCAN+rVV10": [-0.23, 1.01, 3.6, 5.5, 6.9], "optB88-vdW": [-0.17, 0.74, 6.5, 7.9, 8.9], "RPBE": [-0.37, 0.4, 10.2, 10.9, 11.5], "bonds_at_the_saddle": "W–C 3.19 Å", "log10_prefactor": 14.5}, {"step": "W((CH3)3CN)* → W(CH3C(CH2)(CH3)N)* + H*", "rev-vdW-DF2": [-0.2, 0.68, 6.5, 7.6, 8.3], "r²SCAN+rVV10": [-0.3, 0.7, 6.3, 7.4, 8.2], "optB88-vdW": [-0.15, 0.75, 5.8, 7.0, 7.8], "RPBE": [-0.17, 0.72, 6.1, 7.2, 8.0], "bonds_at_the_saddle": "C–H 1.49 Å", "log10_prefactor": 13.5}, {"step": "W(CH3C(CH2)(CH3)N)* → W* + CH3C(CH2)(CH3)N*", "rev-vdW-DF2": [-0.29, 0.15, 11.0, 11.3, 11.5], "r²SCAN+rVV10": [-0.36, 0.14, 11.1, 11.4, 11.6], "optB88-vdW": [-0.22, 0.16, 10.8, 11.1, 11.4], "RPBE": [-0.25, 0.21, 10.4, 10.8, 11.0], "bonds_at_the_saddle": "W–C 2.58 Å", "log10_prefactor": 12.6}, {"step": "CH3C(CH2)(CH3)N* → CH3C(CH3)N* + CH2*", "times": "2", "rev-vdW-DF2": [-0.38, 0.55, 8.2, 9.2, 9.8], "r²SCAN+rVV10": [-0.45, 0.53, 8.4, 9.3, 9.9], "optB88-vdW": [-0.34, 0.59, 7.8, 8.8, 9.5], "RPBE": [-0.37, 0.59, 7.7, 8.7, 9.5], "bonds_at_the_saddle": "C–C 2.09 Å", "log10_prefactor": 14.0}, {"step": "CH3C(CH3)N* → CH3C(CH2)N* + H*", "times": "2", "rev-vdW-DF2": [-0.7, 0.57, 8.0, 8.9, 9.5], "r²SCAN+rVV10": [-0.9, 0.59, 7.8, 8.7, 9.3], "optB88-vdW": [-0.58, 0.65, 7.2, 8.2, 8.9], "RPBE": [-0.59, 0.64, 7.3, 8.3, 9.0], "bonds_at_the_saddle": "C–H 1.54 Å", "log10_prefactor": 13.9}, {"step": "CH3C(CH2)N* → CH3C(CH)N* + H*", "times": "2", "rev-vdW-DF2": [-0.54, 0.35, 10.4, 10.9, 11.2], "r²SCAN+rVV10": [-0.64, 0.35, 10.4, 10.9, 11.3], "optB88-vdW": [-0.54, 0.39, 10.0, 10.6, 11.0], "RPBE": [-0.55, 0.37, 10.2, 10.7, 11.1], "bonds_at_the_saddle": "C–H 1.53 Å", "log10_prefactor": 14.0}, {"step": "CH3C(CH)N* → CH3CN* + CH*", "times": "2", "rev-vdW-DF2": [-0.93, 0.64, 7.1, 8.2, 8.9], "r²SCAN+rVV10": [-1.23, 0.55, 8.1, 9.0, 9.6], "optB88-vdW": [-0.84, 0.73, 6.1, 7.3, 8.2], "RPBE": [-0.96, 0.71, 6.3, 7.6, 8.4], "bonds_at_the_saddle": "C–C 1.91 Å", "log10_prefactor": 13.8}, {"step": "N(CH3)2* → CH3NCH2* + H*", "times": "2", "rev-vdW-DF2": [-0.93, 0.49, 8.7, 9.4, 9.9], "r²SCAN+rVV10": [-1.16, 0.49, 8.6, 9.3, 9.8], "optB88-vdW": [-0.8, 0.57, 7.8, 8.7, 9.3], "RPBE": [-0.86, 0.54, 8.1, 8.9, 9.5], "bonds_at_the_saddle": "C–H 1.47 Å", "log10_prefactor": 13.7}, {"step": "CH3NCH2* → CH3NCH* + H*", "times": "2", "rev-vdW-DF2": [-0.7, 0.27, 11.2, 11.6, 11.9], "r²SCAN+rVV10": [-0.89, 0.28, 11.1, 11.5, 11.8], "optB88-vdW": [-0.64, 0.3, 11.0, 11.4, 11.7], "RPBE": [-0.67, 0.29, 11.0, 11.4, 11.7], "bonds_at_the_saddle": "C–H 1.63 Å", "log10_prefactor": 14.0}, {"step": "CH3NCH* → CH3N* + CH*", "times": "2", "rev-vdW-DF2": [-1.26, 0.59, 7.2, 8.2, 8.9], "r²SCAN+rVV10": [-1.36, 0.69, 6.2, 7.4, 8.2], "optB88-vdW": [-1.29, 0.53, 7.8, 8.7, 9.4], "RPBE": [-1.3, 0.57, 7.4, 8.4, 9.1], "bonds_at_the_saddle": "C–N 2.00 Å", "log10_prefactor": 13.4}, {"step": "CH3CN* → CH2CN* + H*", "times": "2", "rev-vdW-DF2": [0.31, 0.92, 4.6, 6.1, 7.1], "r²SCAN+rVV10": [0.25, 0.96, 4.1, 5.7, 6.8], "optB88-vdW": [0.38, 1.0, 3.7, 5.4, 6.5], "RPBE": [0.41, 1.05, 3.2, 4.9, 6.1], "bonds_at_the_saddle": "C–H 1.59 Å", "log10_prefactor": 14.1}, {"step": "CH2CN* → CHCN* + H*", "times": "2", "rev-vdW-DF2": [-0.27, 0.78, 6.0, 7.2, 8.1], "r²SCAN+rVV10": [-0.45, 0.71, 6.8, 7.9, 8.6], "optB88-vdW": [-0.16, 0.89, 4.8, 6.2, 7.2], "RPBE": [-0.13, 0.92, 4.5, 6.0, 7.0], "bonds_at_the_saddle": "C–H 1.43 Å", "log10_prefactor": 14.1}, {"step": "CHCN* → CN* + CH*", "times": "2", "rev-vdW-DF2": [-1.27, 0.35, 9.8, 10.4, 10.8], "r²SCAN+rVV10": [-1.48, 0.36, 9.7, 10.3, 10.8], "optB88-vdW": [-1.31, 0.33, 10.0, 10.6, 11.0], "RPBE": [-1.34, 0.35, 9.8, 10.4, 10.8], "bonds_at_the_saddle": "C–C 1.94 Å", "log10_prefactor": 13.5}, {"step": "CH3N* → CH2N* + H*", "times": "2", "rev-vdW-DF2": [-0.19, 0.52, 8.1, 8.8, 9.3], "r²SCAN+rVV10": [-0.3, 0.49, 8.4, 9.1, 9.6], "optB88-vdW": [-0.13, 0.6, 7.2, 8.1, 8.7], "RPBE": [-0.11, 0.62, 7.0, 7.9, 8.6], "bonds_at_the_saddle": "C–H 1.56 Å", "log10_prefactor": 13.4}, {"step": "CH2N* → HCN* + H*", "times": "2", "rev-vdW-DF2": [-0.84, 0.38, 10.5, 10.9, 11.3], "r²SCAN+rVV10": [-1.12, 0.27, 11.6, 11.9, 12.1], "optB88-vdW": [-0.72, 0.49, 9.3, 10.0, 10.5], "RPBE": [-0.79, 0.45, 9.7, 10.3, 10.7], "bonds_at_the_saddle": "C–H 1.45 Å", "log10_prefactor": 14.3}, {"step": "HCN* → CN* + H*", "times": "2", "rev-vdW-DF2": [-0.06, 1.19, 2.1, 4.1, 5.5], "r²SCAN+rVV10": [-0.16, 1.24, 1.5, 3.6, 5.1], "optB88-vdW": [-0.03, 1.22, 1.8, 3.8, 5.3], "RPBE": [-0.04, 1.24, 1.5, 3.6, 5.1], "bonds_at_the_saddle": "C–H 1.61 Å", "log10_prefactor": 14.5}, {"step": "CN* → C* + N*", "times": "4", "rev-vdW-DF2": [-0.63, 1.5, -2.3, 0.4, 2.3], "r²SCAN+rVV10": [-0.75, 1.57, -3.1, -0.3, 1.8], "optB88-vdW": [-0.63, 1.48, -2.1, 0.6, 2.5], "RPBE": [-0.54, 1.49, -2.2, 0.5, 2.4], "bonds_at_the_saddle": "C–N 1.85 Å", "log10_prefactor": 13.6}, {"step": "CH2* → CH* + H*", "times": "2", "rev-vdW-DF2": [-0.88, 0.18, 11.9, 12.1, 12.2], "r²SCAN+rVV10": [-1.08, 0.09, 12.8, 12.9, 12.9], "optB88-vdW": [-0.86, 0.22, 11.4, 11.7, 11.9], "RPBE": [-0.92, 0.15, 12.2, 12.3, 12.5], "bonds_at_the_saddle": "C–H 1.46 Å", "log10_prefactor": 13.7}, {"step": "CH* → C* + H*", "times": "8", "rev-vdW-DF2": [0.11, 1.28, 0.6, 2.8, 4.4], "r²SCAN+rVV10": [0.01, 1.27, 0.7, 2.9, 4.4], "optB88-vdW": [0.17, 1.33, 0.1, 2.3, 4.0], "RPBE": [0.25, 1.32, 0.2, 2.5, 4.1], "bonds_at_the_saddle": "C–H 1.58 Å", "log10_prefactor": 14.1}, {"step": "C* + O* → CO*", "times": "12", "rev-vdW-DF2": [1.85, 2.49, -13.0, -8.4, -5.2], "r²SCAN+rVV10": [2.06, 2.76, -15.9, -10.8, -7.2], "optB88-vdW": [1.81, 2.45, -12.6, -8.0, -4.9], "RPBE": [1.53, 2.36, -11.6, -7.2, -4.2], "bonds_at_the_saddle": "C–O 1.88 Å", "log10_prefactor": 13.5}, {"step": "CO* → CO(g)", "times": "12", "rev-vdW-DF2": [2.05, 2.05, -5.1, -1.4, 1.2], "r²SCAN+rVV10": [2.33, 2.33, -8.1, -3.9, -1.0], "optB88-vdW": [1.95, 1.95, -4.0, -0.5, 1.9], "RPBE": [1.52, 1.52, 0.5, 3.2, 5.1], "log10_prefactor": 16.6}, {"step": "2 H* → H2*", "times": "15", "rev-vdW-DF2": [1.03, 1.07, 2.5, 4.6, 6.0], "r²SCAN+rVV10": [1.21, 1.23, 0.6, 3.0, 4.8], "optB88-vdW": [1.0, 1.05, 2.8, 4.7, 6.1], "RPBE": [1.01, 1.06, 2.7, 4.7, 6.1], "bonds_at_the_saddle": "H–H 1.05 Å", "log10_prefactor": 14.0}, {"step": "H2* → H2(g)", "times": "15", "rev-vdW-DF2": [0.43, 0.43, 10.3, 11.0, 11.5], "r²SCAN+rVV10": [0.58, 0.58, 8.8, 9.7, 10.4], "optB88-vdW": [0.37, 0.37, 11.0, 11.5, 11.9], "RPBE": [0.25, 0.25, 12.2, 12.6, 12.8], "log10_prefactor": 14.8}, {"step": "2 N* → N2*", "times": "2", "rev-vdW-DF2": [2.17, 2.52, -13.3, -8.6, -5.3], "r²SCAN+rVV10": [2.31, 2.74, -15.6, -10.6, -7.0], "optB88-vdW": [2.24, 2.54, -13.4, -8.8, -5.5], "RPBE": [2.15, 2.49, -12.9, -8.3, -5.1], "bonds_at_the_saddle": "N–N 1.79 Å", "log10_prefactor": 13.5}, {"step": "N2* → N2(g)", "times": "2", "rev-vdW-DF2": [1.7, 1.7, -1.6, 1.5, 3.6], "r²SCAN+rVV10": [2.02, 2.02, -5.1, -1.4, 1.2], "optB88-vdW": [1.55, 1.55, 0.0, 2.8, 4.8], "RPBE": [0.9, 0.9, 6.9, 8.5, 9.7], "log10_prefactor": 16.4}, {"step": "W* → W(s)", "reaction_energy_eV": {"rev-vdW-DF2": -1.3, "r²SCAN+rVV10": -1.36, "optB88-vdW": -1.22, "RPBE": -1.2}}]}, {"dose": "H2O2", "sum": "6 H2O2(g) → 6 H2(g) + 12 O*", "steps": [{"step": "H2O2(g) → 2 OH*", "times": "6", "note": "No minimum was found for H2O2*, whose pieces stand for it.", "rev-vdW-DF2": [-6.07, 0.0, 5.1, 5.1, 5.1], "r²SCAN+rVV10": [-6.61, 0.0, 5.1, 5.1, 5.1], "optB88-vdW": [-6.08, 0.0, 5.1, 5.1, 5.1], "RPBE": [-5.04, 0.0, 5.1, 5.1, 5.1]}, {"step": "OH* → H* + O*", "times": "12", "rev-vdW-DF2": [-1.28, 0.54, 9.1, 9.9, 10.4], "r²SCAN+rVV10": [-1.41, 0.55, 8.9, 9.7, 10.2], "optB88-vdW": [-1.27, 0.59, 8.6, 9.4, 10.0], "RPBE": [-1.29, 0.49, 9.5, 10.2, 10.7], "bonds_at_the_saddle": "O–H 1.16 Å", "log10_prefactor": 14.6}, {"step": "2 H* → H2*", "times": "6", "values": "as above"}, {"step": "H2* → H2(g)", "times": "6", "values": "as above"}]}]}, "competing_reactions": {"fastest_steps_of_each_reactant_and_ligand": {"W((CH3)3CN)2(N(CH3)2)2*": [{"step": "W((CH3)3CN)2(N(CH3)2)2* → W((CH3)3CN)2(N(CH3)2)* + N(CH3)2*", "values": "as above"}, {"step": "W((CH3)3CN)2(N(CH3)2)2* → W(CH3C(CH2)(CH3)N)((CH3)3CN)(N(CH3)2)2* + H*", "rev-vdW-DF2": [-0.68, 0.55, 8.5, 9.3, 9.8], "r²SCAN+rVV10": [-0.81, 0.58, 8.1, 9.0, 9.6], "optB88-vdW": [-0.56, 0.64, 7.5, 8.5, 9.2], "RPBE": [-0.55, 0.68, 7.1, 8.2, 8.9], "bonds_at_the_saddle": "C–H 1.51 Å", "log10_prefactor": 14.1}, {"step": "W((CH3)3CN)2(N(CH3)2)2* → W((CH3)3CN)2(CH3NCH2)(N(CH3)2)* + H*", "rev-vdW-DF2": [-1.07, 0.54, 8.3, 9.1, 9.7], "r²SCAN+rVV10": [-1.29, 0.51, 8.5, 9.3, 9.8], "optB88-vdW": [-0.92, 0.7, 6.6, 7.7, 8.5], "RPBE": [-1.03, 0.88, 4.7, 6.1, 7.1], "bonds_at_the_saddle": "C–H 1.54 Å", "log10_prefactor": 13.8}, {"step": "W((CH3)3CN)2(N(CH3)2)2* → W((CH3)3CN)2(N(CH3)2)2(g)", "rev-vdW-DF2": [4.58, 4.58, -25.4, -16.9, -10.9], "r²SCAN+rVV10": [5.2, 5.2, -32.0, -22.3, -15.5], "optB88-vdW": [4.61, 4.61, -25.8, -17.2, -11.1], "RPBE": [0.61, 0.61, 13.0, 13.1, 13.1], "log10_prefactor": 23.4}], "(CH3)3CN*": [{"step": "(CH3)3CN* → CH3C(CH2)(CH3)N* + H*", "rev-vdW-DF2": [-0.32, 0.85, 5.2, 6.5, 7.4], "r²SCAN+rVV10": [-0.48, 0.87, 5.0, 6.4, 7.3], "optB88-vdW": [-0.18, 0.95, 4.1, 5.6, 6.7], "RPBE": [-0.12, 0.98, 3.8, 5.3, 6.4], "bonds_at_the_saddle": "C–H 1.56 Å", "log10_prefactor": 14.0}, {"step": "(CH3)3CN* + O* → CH3C(CH2)(CH3)N* + OH*", "rev-vdW-DF2": [0.97, 1.61, -3.7, -0.9, 1.0], "r²SCAN+rVV10": [0.93, 1.66, -4.2, -1.4, 0.6], "optB88-vdW": [1.09, 1.7, -4.7, -1.7, 0.3], "RPBE": [1.17, 1.8, -5.7, -2.6, -0.4], "bonds_at_the_saddle": "C–H 1.56 Å, H–O 1.13 Å", "log10_prefactor": 13.2}], "N(CH3)2*": [{"step": "N(CH3)2* → CH3NCH2* + H*", "values": "as above"}, {"step": "N(CH3)2* + 2 OH* → HN(CH3)2* + OOH*", "note": "Its top isn't a converged saddle, but is held where a learned potential's was. No minimum was found for H2O2*, whose pieces stand for it.", "rev-vdW-DF2": [4.93, 5.58, -46.2, -35.7, -28.5], "r²SCAN+rVV10": [5.41, 6.0, -50.6, -39.4, -31.6], "optB88-vdW": [4.87, 5.57, -46.0, -35.6, -28.3], "RPBE": [4.19, 5.26, -42.7, -32.9, -26.0], "log10_prefactor": 13.4}]}, "the_precursor_alone": {"about": "One dose and purge of the precursor on the clean face at 400 °C, in rev-vdW-DF2's simulation.", "gases_given_off_less_taken_up_per_nm2": {"H2(g)": 11, "W((CH3)3CN)2(N(CH3)2)2(g)": -0.76, "N2(g)": 0.04, "CH3C(CH2)CH3(g)": 0.0084}, "left_on_each_nm2": {"C2*": 4.5, "N*": 2.9, "C*": 0.061}, "one_of_its_routes": "W((CH3)3CN)2(N(CH3)2)2(g) → W(s) + 15 H2(g) + 6 C2* + 4 N*", "steps": [{"step": "W((CH3)3CN)2(N(CH3)2)2(g) → W((CH3)3CN)2(N(CH3)2)2*", "values": "as above"}, {"step": "W((CH3)3CN)2(N(CH3)2)2* → W((CH3)3CN)2(N(CH3)2)* + N(CH3)2*", "values": "as above"}, {"step": "W((CH3)3CN)2(N(CH3)2)* → W((CH3)3CN)2* + N(CH3)2*", "values": "as above"}, {"step": "W((CH3)3CN)2* → W(CH3C(CH2)(CH3)N)((CH3)3CN)* + H*", "values": "as above"}, {"step": "W(CH3C(CH2)(CH3)N)((CH3)3CN)* → W((CH3)3CN)* + CH3C(CH2)(CH3)N*", "values": "as above"}, {"step": "W((CH3)3CN)* → W(CH3C(CH2)(CH3)N)* + H*", "values": "as above"}, {"step": "W(CH3C(CH2)(CH3)N)* → W* + CH3C(CH2)(CH3)N*", "values": "as above"}, {"step": "CH3C(CH2)(CH3)N* → CH3C(CH3)N* + CH2*", "times": "2", "values": "as above"}, {"step": "CH3C(CH3)N* → CH3C(CH2)N* + H*", "times": "2", "values": "as above"}, {"step": "CH3C(CH2)N* → CH3C(CH)N* + H*", "times": "2", "values": "as above"}, {"step": "CH3C(CH)N* → CH3CN* + CH*", "times": "2", "values": "as above"}, {"step": "N(CH3)2* → CH3NCH2* + H*", "times": "2", "values": "as above"}, {"step": "CH3NCH2* → CH3NCH* + H*", "times": "2", "values": "as above"}, {"step": "CH3NCH* → CH3N* + CH*", "times": "2", "values": "as above"}, {"step": "CH3CN* → CH2CN* + H*", "times": "2", "values": "as above"}, {"step": "CH2CN* → CHCN* + H*", "times": "2", "values": "as above"}, {"step": "CHCN* → CN* + CH*", "times": "2", "values": "as above"}, {"step": "CH3N* → CH2N* + H*", "times": "2", "values": "as above"}, {"step": "CH2N* → HCN* + H*", "times": "2", "values": "as above"}, {"step": "HCN* → CH* + N*", "times": "2", "rev-vdW-DF2": [-0.8, 0.97, 3.3, 5.0, 6.3], "r²SCAN+rVV10": [-0.92, 1.04, 2.6, 4.5, 5.8], "optB88-vdW": [-0.84, 0.92, 3.9, 5.5, 6.7], "RPBE": [-0.83, 0.98, 3.2, 5.0, 6.2], "bonds_at_the_saddle": "C–N 2.00 Å", "log10_prefactor": 13.6}, {"step": "CN* → C* + N*", "times": "2", "values": "as above"}, {"step": "CH2* → CH* + H*", "times": "2", "values": "as above"}, {"step": "CH* → C* + H*", "times": "10", "values": "as above"}, {"step": "2 C* → C2*", "times": "6", "rev-vdW-DF2": [-0.17, 1.71, -4.8, -1.7, 0.5], "r²SCAN+rVV10": [-0.07, 1.87, -6.5, -3.1, -0.7], "optB88-vdW": [-0.24, 1.65, -4.1, -1.1, 1.0], "RPBE": [-0.37, 1.5, -2.5, 0.2, 2.2], "bonds_at_the_saddle": "C–C 2.04 Å", "log10_prefactor": 13.4}, {"step": "2 H* → H2*", "times": "15", "values": "as above"}, {"step": "H2* → H2(g)", "times": "15", "values": "as above"}, {"step": "W* → W(s)", "values": "as above"}]}, "by_thermodynamics": {"about": "Each reactant's most favourable overall reaction by itself or with the film, whatever its rate, among the calculated solids and this network's gases, by rev-vdW-DF2's free energy at 300 °C.", "W((CH3)3CN)2(N(CH3)2)2": {"reaction": "19 W(s) + W((CH3)3CN)2(N(CH3)2)2(g) → 4 W2N(s) + 12 WC(s) + 15 H2(g)", "electronic energy, and free energy at 200, 300 and 400 °C with each gas at 1 bar, in eV": {"rev-vdW-DF2": [-3.32, -14.01, -15.5, -17.01], "r²SCAN+rVV10": [-1.7, -12.39, -13.88, -15.39], "optB88-vdW": [-2.78, -13.46, -14.96, -16.47], "RPBE": [2.72, -7.97, -9.46, -10.97]}, "agreement": "The functionals agree on the sign at 300 °C, where they differ by up to 6.04 eV, or 45% of its mean size."}, "H2O2": {"reaction": "0.7234 W(s) + H2O2(g) → 0.04255 W17O47(s) + H2(g)", "electronic energy, and free energy at 200, 300 and 400 °C with each gas at 1 bar, in eV": {"rev-vdW-DF2": [-4.78, -4.67, -4.61, -4.55], "r²SCAN+rVV10": [-4.98, -4.88, -4.82, -4.76], "optB88-vdW": [-5.09, -4.98, -4.92, -4.87], "RPBE": [-4.19, -4.08, -4.02, -3.96]}, "agreement": "The functionals agree on the sign at 300 °C, where they differ by up to 0.90 eV, or 20% of its mean size."}}, "decomposition_in_the_gas": {"method": "Single points in Gaussian bases in our DFT code, on PBE0-D3(BJ) structures, for the single steps that a search with the learned potential OrbMol-v2 found likeliest. Saddles have transition-state theory's rates, and bonds that break without one a ceiling, from rejoining at every collision. The rates are for 10 Pa of the vapour in 100 Pa of N2, and are forward ones alone, so less is lost where the products rejoin. Surfaces, chains and routes of several steps aren't counted, and can be far faster. Against 5 measured rates of silanes' and aluminium alkyls' eliminations at high pressure, the rates were off by a mean factor of 18.1 in ωB97M-V, 19.8 in PBE0-D3(BJ) and 86.0 in r²SCAN-D4. As free-energy barriers, in ωB97M-V, 8 differences between them of over 0.2 eV (0.68 on average) were 29% off, and 100% had the right sign. So ωB97M-V missed our pass mark (tenfold, with differences under 50% off and 85% right in sign). No transition metal's rate was checked, nor the slowing at low pressure. These rates aren't in the simulation.", "W((CH3)3CN)2(N(CH3)2)2": {"fastest_at_400_°C": "W((CH3)3CN)2(N(CH3)2)2 → W((CH3)3CN)2(CH3NCH2) + HN(CH3)2", "log10 of the calculated channels' forward rate per second at 200, 300 and 400 °C": {"ωB97M-V": [-10.3, -5.3, -1.9], "PBE0-D3(BJ)": [-10.3, -5.1, -1.4], "r²SCAN-D4": [-8.5, -3.5, -0.1], "ωB97M(2)": [-10.2, -5.3, -1.8]}}, "H2O2": {"fastest_at_400_°C": "H2O2 → 2 OH", "doubts": ["The total lacks H2O2 → H2 + O2, which has no rate but may be faster."], "log10 of a ceiling on the calculated channels' forward rate per second at 200, 300 and 400 °C": {"ωB97M-V": [-11.9, -8.1, -5.5], "PBE0-D3(BJ)": [-11.1, -7.5, -4.9], "r²SCAN-D4": [-10.5, -7.0, -4.5], "ωB97M(2)": [-12.1, -8.3, -5.6], "CCSD(T)": [-11.5, -7.8, -5.2]}}}}, "simulated_growth": {"about": "Simulated every 25 °C. Growth is the metal's atoms a nm² in the last cycle, and counts from 0.15. It's unlimited, as in chemical vapour deposition, if it's over 30 or if a dose of the precursor by itself still deposits over a quarter as much after 200 to 1,900 s of it, on the shared steps, which lack any traps or routes that this cycle's add. That deposit may then still be changing, by tenfold or more. What one reactant deposits otherwise is named at about that share, and etching is a net loss of the metal. Such rates assume an endless supply of gas. Self-limited growth needn't be saturated, since the cycle may clear the residues that stop a reactant by itself. A window is where growth is self-limited, the metal's share of the deposit is within 9 at.% of the film's, the precursor doesn't go on depositing with its residues, and no foreign solid is named. One is named only if it's favoured at the end of every dose (in unlimited growth, of the precursor's), among the elements and the incomplete set of compounds, nearly all binary, that were calculated. The face also has to hold over one atom a nm² of each of its foreign elements, even if only in whole ligands, so a solid may be favoured within a window too. Of several, the one that gains most for each of its atoms is named, though another may be more stable. All four functionals put every checked deposition from a halide, a carbonyl or RuO4 too far uphill, by about half of its enthalpy's mean size, so a lack of growth, or etching, may be false even where they agree.", "doubt": "The precursor's carbon has no sink in the model's main runs, so any that stays shuts the face, and limits the growth by assumption. A lack of deposition by the precursor alone, or a window's upper end, is therefore no sign that it's stable. In the other limit, if its carbon can also become graphite with no barrier, which may be too easy, the precursor alone first goes on depositing at 450 °C in rev-vdW-DF2. Only bare C atoms and chains become graphite, so any other fragments can jam the face, and delay that by over 100 K. Near or below the simulated amounts of O*, DFT's layers rebuild the face or react, so their saturation is unsure, and a real face may go on reacting.", "rev-vdW-DF2": {"outcomes": {"50 to 450 °C": "no growth of W, with solid W17O47 favoured", "475 to 650 °C": "self-limited growth"}, "°C": [100, 150, 200, 250, 300, 350, 400], "W in a cycle": [0, 0, 0, 0, 0, 0, 0], "W from the precursor alone, with no sink for its carbon": [0, 0, 0, 0, 0, 0, 0], "W from the precursor alone, if its residues can form solids, and its carbon graphite, with no barrier": [0, 0, 0, 0, 0, 0, 0.022], "C left in broken ligands by its first dose": [12, 12, 11, 10, 10, 9.5, 9.0], "at_400_°C_where_the_cycles_give_no_growth": {"left_on_each_nm2": {"O*": 19, "N*": 2.7, "WO((CH3)3CN)*": 0.98, "WO(N(CH3)2)*": 0.65}, "most_limiting_step": "The face is still slowly filling with C, of which the doses remove less than they bring."}}, "r²SCAN+rVV10": {"outcomes": {"50 to 100 °C": "no growth of W, with solid W17O47 favoured", "125 °C": "no growth of W, with solid WO3 favoured", "150 to 500 °C": "no growth of W, with solid W17O47 favoured", "525 to 650 °C": "self-limited growth"}, "°C": [100, 150, 200, 250, 300, 350, 400], "W in a cycle": [0, 0, 0, 0, 0, 0, 0], "W from the precursor alone, with no sink for its carbon": [0, 0, 0, 0, 0, 0, 0], "W from the precursor alone, if its residues can form solids, and its carbon graphite, with no barrier": [0, 0, 0, 0, 0, 0, 0], "C left in broken ligands by its first dose": [11, 12, 11, 10, 10, 9.8, 9.5], "at_400_°C_where_the_cycles_give_no_growth": {"left_on_each_nm2": {"O*": 19, "N*": 5.4, "WO(N(CH3)2)*": 0.73, "WO((CH3)3CN)*": 0.1}, "most_limiting_step": "The face is still slowly filling with C, of which the doses remove less than they bring."}}, "optB88-vdW": {"outcomes": {"50 to 475 °C": "no growth of W, with solid W17O47 favoured", "500 to 650 °C": "self-limited growth"}, "°C": [100, 150, 200, 250, 300, 350, 400], "W in a cycle": [0, 0, 0, 0, 0, 0, 0], "W from the precursor alone, with no sink for its carbon": [0, 0, 0, 0, 0, 0, 0], "W from the precursor alone, if its residues can form solids, and its carbon graphite, with no barrier": [0, 0, 0, 0, 0, 0, 0.022], "C left in broken ligands by its first dose": [9.0, 12, 11, 10, 9.8, 9.5, 8.8], "at_400_°C_where_the_cycles_give_no_growth": {"left_on_each_nm2": {"O*": 19, "N*": 2.7, "WO((CH3)3CN)*": 1.1, "WO(N(CH3)2)*": 0.47}, "most_limiting_step": "The face is still slowly filling with C, of which the doses remove less than they bring."}}, "RPBE": {"outcomes": {"50 to 75 °C": "no growth of W, with solid W17O47 favoured", "100 to 125 °C": "no growth of W, with solid WO3 favoured", "150 °C": "no growth of W, with solid W17O47 favoured", "175 to 225 °C": "no growth of W, with solid WO3 favoured", "250 °C": "no growth of W, with solid W17O47 favoured", "275 °C": "no growth of W, with solid WO3 favoured", "300 to 500 °C": "no growth of W, with solid W17O47 favoured", "525 to 650 °C": "no growth of W"}, "°C": [100, 150, 200, 250, 300, 350, 400], "W in a cycle": [0, 0, 0, 0, 0, 0, 0], "W from the precursor alone, with no sink for its carbon": [0, 0, 0, 0, 0, 0, 0], "W from the precursor alone, if its residues can form solids, and its carbon graphite, with no barrier": [0, 0, 0, 0, 0, 0, 0], "C left in broken ligands by its first dose": [1.1, 0.96, 1.1, 2.8, 2.0, 1.3, 0.81], "at_400_°C_where_the_cycles_give_no_growth": {"left_on_each_nm2": {"O*": 14, "N*": 4.2, "WO((CH3)3CN)*": 0.082}, "most_limiting_step": "The face is still slowly filling with N, of which the doses remove less than they bring."}}, "rev-vdW-DF2, if every adsorbate crowds every other": {"50 to 175 °C": "no growth of W, with solid W17O47 favoured", "200 °C": "no growth of W, with solid C favoured", "225 to 650 °C": "no growth of W, with solid W17O47 favoured"}}, "one_simulated_cycle": {"about": "Cycle 25 of rev-vdW-DF2's simulation at 475 °C, on each nm². Only the largest amounts are given.", "doses": [{"dose": "W((CH3)3CN)2(N(CH3)2)2", "gases_given_off_less_taken_up": {"H2(g)": 4.2, "CO2(g)": 1.4, "CO(g)": 0.97, "N2(g)": 0.56, "W((CH3)3CN)2(N(CH3)2)2(g)": -0.28, "CH3C(CH2)CH3(g)": 0.0065}, "left_after_its_purge": {"O*": 13, "N*": 6.5, "C2*": 0.43, "C*": 0.066}}, {"dose": "H2O2", "gases_given_off_less_taken_up": {"H2O2(g)": -340, "H2(g)": 340, "O2(g)": 340, "H2O(g)": 1.2, "CO2(g)": 0.93}, "left_after_its_purge": {"O*": 17, "N*": 6.5}}]}, "simulated_window_up_to_400_°C": {"rev-vdW-DF2": "none", "r²SCAN+rVV10": "none", "optB88-vdW": "none", "RPBE": "none", "agreement": "No functional has one.", "rev-vdW-DF2, if every adsorbate crowds every other": "none", "solids_within_a_cycle": "At 475 °C rev-vdW-DF2 favours solid WC after W((CH3)3CN)2(N(CH3)2)2, by 0.25 eV an atom; and W17O47 after H2O2, by 1.50 eV an atom. The model keeps such atoms on top, for another dose to remove, so a real film may be less pure, or that solid."}}